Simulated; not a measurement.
{"property": "migration barrier of a dopant or an impurity", "host": "WSe2", "host_structure": "bulk 2H", "guest": "Mn", "defect": "interstitial Mn", "charge": 2, "unpaired_electrons": 5, "choice_of_charge": "A rough first look in r²SCAN tried the charges +3, +2, +1 and 0, and set aside +3, for which it had no lowest form that held its carriers. This one was taken as the lowest of the rest over part of the gap. It needn't be the stable one at a given Fermi level.", "definition": "The highest point of the lowest path that was found on which the guest can travel without end in at least one direction, counted from the defect's lowest form (a form is a relaxed local minimum), at a fixed charge and spin. As for diffusion in equilibrium, the path needn't pass through that form, though a guest that starts there has to get out of it first. The guest may take a host atom's site while that atom stays beside it (within 3.3 Å for the lowest form, unless the path has a lower one, and about 4.7 Å on the way, or 0.3 Å more in the larger cell). It leaves out the energy to form the defect, and any trapping at others.", "method": "Plane-wave PAW DFT in our DFT code, on the host's measured lattice (Schutte et al., 1987, doi:10.1016/0022-4596(87)90057-0), with the supercell fixed and all atoms free, but for one far atom in each layer, whose two coordinates along the layer were fixed to keep the layers in register. Forms were relaxed from many starts and joined by climbing-image elastic bands, in r²SCAN at 420 eV, in 72 sites with one mean-value k-point. The search then went on from its low forms and hops in 192 sites with one mean-value k-point. In all it took 76 relaxations and 33 bands in r²SCAN. r²SCAN's barrier is from single points on the deciding structures, at 520 eV with 2×2×2 k-points. HSE06's adds to each of those the change from r²SCAN to HSE06 in the 72-site cell, where both relaxed the forms and the bands. HSE06 had no search of its own. The number of unpaired electrons was held, and a path on which it changes could be lower. A charged cell has a uniform background, and no correction, which would nearly cancel in a barrier. There is no zero-point, thermal, spin–orbit or added dispersion term.", "known_errors": "Against measured barriers of interstitials, r²SCAN missed 13 in covalent semiconductors, mostly silicon, by 0.11 eV on average (at worst 0.75 too low); 5 of H, Li and He in TiO₂, SnO₂ and In₂O₃ by 0.42 eV on average (at worst 1.15 too low); and 10 loosely measured ones, most in nitrides, by 0.43 eV on average (at worst 1.15 too low). HSE06 did about as well. None was of a halogen or in HfO₂, ZrO₂ or Al₂O₃, and a measured barrier can include trapping or be along a harder direction. The search can miss a lower form or path. A second one, with other random starts and twice the effort, moved 3 of 97 barriers by over 0.1 eV. VASP, on the same structures, came within 0.02 eV of 18 r²SCAN barriers of closed-shell defects in hosts with a gap, on average, and 0.11 at worst.", "migration_barrier_eV": {"r2SCAN": 0.8, "HSE06": 0.79}, "r2SCAN_barrier_is_for_travel": "within the (0 0 1) plane", "directions": {"about": "These are r²SCAN's as relaxed, and those by extent count from form A. Directions and planes are in the conventional cell, and stand for their equivalents, which together may span more dimensions than one path does. All but the lowest had a lighter search, and so are upper bounds.", "r2SCAN_barriers_by_extent_of_travel_eV": {"within the (0 0 1) plane": 0.8, "in all three dimensions": 3.59}}, "path": {"about": "Structures and energies here are r²SCAN's as relaxed, before the final single points, and energies count from form A. A letter stands for all of a form's copies by symmetry, and a hop may be taken either way. Up to five of the lowest forms are listed, with those on the path. Other atoms than those named may lie well off their sites.", "forms": {"A": {"r2SCAN_energy_eV": 0.0, "is": "Mn between the sites. Nearest to the guest are 6 Se at 2.54 Å."}, "B": {"r2SCAN_energy_eV": 0.58, "is": "Mn between the sites. Nearest to the guest are 4 Se at 2.31 to 2.39 Å and 1 W at 2.88 Å."}, "C": {"r2SCAN_energy_eV": 3.53, "is": "Mn between the sites. Nearest to the guest are 3 W at 2.30 Å, 3 Se at 2.41 Å and 3 Se at 2.62 to 2.63 Å."}}, "hops": [{"hop": 1, "between": ["B", "A"], "largest_moves": "Mn by 1.9 Å", "r2SCAN_energies_along_it_eV": [0.58, 0.8, 0.55, 0.13, 0.0], "is_the_highest": true}], "a_sequence_of_hops_that_repeats": [1, 1], "at_the_highest_saddle": "Nearest to the guest are 3 Se at 2.31 to 2.35 Å."}, "r2SCAN_as_relaxed_by_sites_in_the_supercell_eV": {"72": 0.84, "192": 0.8, "72, for the larger cell's form and saddle": 0.84}, "structures": {"about": "The cells are the host's measured ones. The atoms are those within 4.5 Å of the guest, in Å from it, as r²SCAN relaxed them. The saddle needn't lie beside the lowest form.", "space_group": "P6_3/mmc (194)", "conventional_cell_ang": [[3.282, 0.0, 0.0], [-1.641, 2.842, 0.0], [0.0, 0.0, 12.96]], "supercell_ang": [[13.128, 0.0, 0.0], [-6.564, 11.369, 0.0], [0.0, 0.0, 25.92]], "lowest_form": ["Mn 0.00 0.00 0.00", "Se 0.00 1.93 1.65", "Se 1.67 -0.97 1.65", "Se 0.00 -1.93 -1.65", "Se -1.68 -0.97 1.65", "Se -1.67 0.97 -1.65", "Se 1.68 0.97 -1.65", "W 1.65 0.95 3.30", "W -1.66 0.95 3.30", "W 0.00 -1.91 3.30", "W -1.65 -0.95 -3.30", "W 1.66 -0.95 -3.30", "W 0.00 1.91 -3.30", "Se 3.28 1.89 1.61", "Se -3.29 -1.90 -1.61", "Se -3.29 1.89 1.61", "Se 3.29 -1.90 -1.61", "Se 0.00 3.80 -1.61", "Se 0.00 -3.80 1.61"], "highest_saddle": ["Mn 0.00 0.00 0.00", "Se 0.00 -0.84 -2.15", "Se -1.80 0.32 1.48", "Se 1.80 0.32 1.47", "Se 0.00 -2.56 1.34", "W 0.00 -0.66 3.04", "Se -1.62 2.04 -1.90", "Se 1.63 2.04 -1.90", "Se 0.00 3.09 1.39", "Se -3.27 -0.77 -1.91", "Se 3.28 -0.77 -1.91", "W -1.69 0.20 -3.64", "W 1.69 0.20 -3.64", "W -1.65 2.20 3.09", "W 1.65 2.20 3.09", "Se -1.64 -3.62 -1.92", "Se 1.64 -3.61 -1.91", "Se -3.30 -2.59 1.37", "Se 3.30 -2.59 1.37"]}, "warnings_in_any_run_including_those_set_aside": {"cutoff_below_recommended": "The cutoff of 420 eV is below the recommended 500 eV.", "changed_orbitals": "An atom's p, d or f electrons moved to other orbitals or atoms between two SCF runs.", "changed_spin": "The magnetic moment of an atom or the cell changed by 0.3 Bohr magnetons between two SCF runs.", "neb_end_point": "The first end point has a residual force of 0.0555 eV/Å, so the barrier from this end point is underestimated.", "neb_electronic_states": "The barrier may be based on energies from two different electronic states."}, "run_times": ["a first look at one charge, with several r²SCAN relaxations side by side, in our DFT code (73 atoms): 1,558 s on 16 vCPUs (AMD EPYC).", "a stretch of the search, which is many r²SCAN relaxations and elastic bands, in our DFT code, 2 runs (73 atoms): 5,780 to 6,398 s each on 16 vCPUs (AMD EPYC).", "r²SCAN single point, in our DFT code, 2 runs (73 atoms): 33 to 67 s each on 16 vCPUs (AMD EPYC).", "a stretch of the search, which is many r²SCAN relaxations and elastic bands, in our DFT code (193 atoms): 7,046 s on 32 vCPUs (Intel Xeon).", "r²SCAN single point, at the higher cutoff and on the finer mesh, in our DFT code, 2 runs (193 atoms): 601 to 728 s each on 32 vCPUs (AMD EPYC).", "relaxations in r²SCAN and then in HSE06, in our DFT code (73 atoms): 300 s on 16 vCPUs (AMD EPYC).", "elastic bands in r²SCAN and then in HSE06, with their ends' relaxations, in our DFT code (73 atoms): 1,223 s on 16 vCPUs (AMD EPYC).", "HSE06 single point, in our DFT code (73 atoms): 295 s on 16 vCPUs (AMD EPYC)."]}